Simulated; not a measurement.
{"formula": "ZrCu3Zn", "space_group": "P2_1/m", "property": "orbital make-up of the electronic states", "method": {"name": "r²SCAN, with Löwdin's projections of the states", "program": "our DFT code", "known_error": "In our tests on 61 crystals, our DFT code and VASP agreed within 0.05 eV on a centre and 1 point on a share nine times in ten, but another choice of orbitals often changes a share by 10 to 60% of itself, and typically moves a centre by 0.1 eV, or by 0.3 for an early metal's d and 0.7 for a metal's p."}, "notes": ["Our DFT code projects the states on free atoms' orbitals, made orthogonal by Löwdin's method, and our own script averages over energy, so counts and shares are approximate.", "A shell's centre is the mean energy of the middle 80% of its filled states, over all its element's atoms, and its marks are the means around their 10% and 90% points. Its count includes its share of the bonds, so a formally empty shell has one too.", "In our tests against measurement (in arXiv:1505.05245 and arXiv:2007.11150), r²SCAN put the d states of Zn and Cd 1.6 to 3.2 eV too high.", "Energies are from the Fermi level, and states are counted down to −12 eV, or −17 for Zr 4d and Zn 3d. A shell may have gaps between its marks, so its centre is a mean and needn't be a level. Weight in a distant band can pull a mark far out, and the centre too.", "Densities of states are of both spins, and are converged to about 5%, except beside narrow peaks and in dips. Those at the Fermi level are averaged over about 0.1 eV, so beside a steep edge they take in its tail.", "The rest of the states lies in shells that aren't named, such as most elements' outer s, or in no orbital, as between the atoms. Most metals' empty p shells aren't projected on, so their neighbours' counts and shares take in part of that weight."], "values": {"filled_shells": {"Zr 4d": {"electrons_per_atom": 3.3, "centre_eV": -2.26, "lower_mark_eV": -5.2, "upper_mark_eV": -0.3}, "Cu 3d": {"electrons_per_atom": 9.7, "centre_eV": -3.39, "lower_mark_eV": -4.5, "upper_mark_eV": -2.3}, "Zn 3d": {"electrons_per_atom": 10.0, "centre_eV": -7.49, "lower_mark_eV": -7.7, "upper_mark_eV": -6.9}}, "states_at_the_fermi_level_per_eV_per_atom": 0.45, "mean_states_per_eV_per_atom_in_ranges_from_the_fermi_level": {"−1.5 to 0 eV": 0.49, "−0.3 to 0 eV": 0.47, "0 to 0.3 eV": 0.49, "0 to 1.5 eV": 0.5}, "shares_at_the_fermi_level_percent": {"Zr 4d": 53, "Cu 3d": 14, "the rest": 32}, "states_at_the_fermi_level_per_eV_per_atom_of_its_element": {"Zr 4d": 1.2, "Cu 3d": 0.11, "Zn 3d": 0.008}}, "structure": {"cell": {"a": 5.488, "b": 4.112, "c": 6.662, "beta": 109.23}, "sites": [["Zr", "2e", 0.1846, 0.25, 0.1968], ["Cu", "2e", 0.1592, 0.25, 0.7835], ["Cu", "2e", 0.4883, 0.25, 0.6186], ["Cu", "2e", 0.635, 0.25, 0.0233], ["Zn", "2e", 0.8092, 0.25, 0.435]], "relaxed_in": "r²SCAN", "starting_structure": "a calculated one from the Alexandria database"}, "ground_state": {"method": "r²SCAN", "program": "our DFT code", "energy_above_hull_meV_per_atom": 46, "magnetic_order": "none"}, "notes_on_the_results": {"notes": ["Within 1.5 eV of the Fermi level the density of states, per eV and atom and averaged over about 0.1 eV, is highest (0.68) at +1.05 eV. Within 1.5 eV of the Fermi level it is lowest (0.41) at −1.30 eV."]}, "run_times": {"this_property": ["Our DFT code, r²SCAN single point with density of states (10 atoms, 378 k-points, 2,288-point k-mesh for the density of states): 48 s on 16 vCPUs (AMD EPYC)."]}}